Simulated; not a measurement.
{"formula": "MgHf2C", "space_group": "P6_3/mmc", "property": "electric field gradients and quadrupole couplings", "method": {"name": "r²SCAN", "program": "dft", "known_error": "In our tests on 74 crystals, 83 quadrupole couplings of various elements lay typically 10% from the measured ones, and within 25% four times in five, though small ones can be far off."}, "notes": ["The gradients are for atoms at rest. Vzz is the tensor's principal value of largest size. A coupling is the size of eQVzz/h, for the isotope's tabulated quadrupole moment Q (Stone, IAEA, INDC(NDS)-0833, 2021).", "Spin–orbit coupling is left out, which can move the gradients at and beside Hf. In our tests it moved some heavy elements' by next to nothing, and Bi's in Bi₂Se₃ by over half."], "caution": "Some of these results are doubtful; see the notes after them.", "structure": {"cell": {"a": 3.278, "c": 15.666}, "sites": [["Mg", "2c", "1/3", "2/3", 0.25], ["Hf", "4f", "1/3", "2/3", 0.5787], ["C", "2a", 0, 0, 0]], "relaxed_in": "r²SCAN", "starting_structure": "a calculated one, made by putting other elements into a structure from the Materials Project or the Crystallography Open Database and relaxing it with the learned potential PET-OMat"}, "values": {"sites": {"Mg": {"Vzz_1e21_V_per_m2": -2.62, "asymmetry": 0.0, "Vzz_axis": "along c", "isotope": "25Mg", "quadrupole_coupling_size_MHz": 12.6, "highest_NQR_line_MHz": 3.78}, "Hf": {"Vzz_1e21_V_per_m2": 14.2, "asymmetry": 0.0, "isotope": "177Hf", "quadrupole_coupling_size_MHz": 1159, "highest_NQR_line_MHz": 248}, "C": {"Vzz_1e21_V_per_m2": 0.26, "asymmetry": 0.0}}}, "ground_state": {"method": "r²SCAN", "program": "dft", "energy_above_hull_meV_per_atom": 45, "magnetic_order": "none"}, "notes_on_the_results": {"notes": ["At Hf and C, a coarser mesh of k-points may change the gradient by up to a quarter, or by 0.04 × 10²¹ V/m² where it is small."]}, "run_times": {"this_property": ["r²SCAN single point with electric field gradients (8 atoms, 3,750 k-points): 16 s on 16 vCPUs (AMD EPYC).", "r²SCAN single point with electric field gradients (8 atoms, 1,444 k-points): 20 s on 4 vCPUs (AMD EPYC).", "Together these used 5.6 vCPU-minutes."]}}